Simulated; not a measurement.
{"formula": "CaHf(PO4)2", "space_group": "C2/m", "property": "phonon spectrum", "method": {"name": "harmonic phonons by finite displacements in r²SCAN", "program": "Our DFT code for the forces and phonopy 4.13 for the interpolation, with our own scripts for the force constants and sums", "known_error": "In our tests of r²SCAN, 11 of 136 crystals with a measured structure had an imaginary mode, and in 7 crystals whose lowest mode was at 20i to 73i cm⁻¹, VASP's lay within 9 cm⁻¹ of it."}, "notes": ["The force constants are from frozen waves at 9 distinct wavevectors, on a superlattice that is at least 10 Å across.", "The LO–TO splitting is from Born charges and ε∞ found by perturbation theory in our DFT code with r²SCAN.", "The optical frequencies at Γ are without the shift of the longitudinal modes.", "The zone's boundary is listed only where a wave doubles the cell.", "The dispersion's lines are in the reciprocal axes of the conventional cell, and run from Γ up to the wave that doubles the primitive cell. A point with * is interpolated, which is least sure for the lowest branches, and can make a real mode imaginary. At ζ = 0 the longitudinal modes have their shift for that direction.", "A negative frequency is an imaginary one.", "Wavevectors q are in the reciprocal axes of the conventional cell.", "The values leave out spin–orbit coupling.", "The remaining notes are on the crystal's structure and ground state.", "The gap in r²SCAN is typically 20 to 30% too narrow, by our tests."], "caution": "Some of these results are doubtful; see the notes after them.", "structure": {"cell": {"a": 8.19, "b": 5.335, "c": 7.172, "beta": 89.69}, "sites": [["Ca", "2a", 0, 0, 0], ["Hf", "2c", 0, 0, 0.5], ["P", "4i", 0.3575, 0, 0.2641], ["O", "4i", 0.2396, 0, 0.4313], ["O", "4i", 0.2763, 0, 0.0777], ["O", "8j", 0.033, 0.2621, 0.7147]], "relaxed_in": "r²SCAN", "starting_structure": "a calculated one, made by putting other elements into a structure from the Materials Project or the Crystallography Open Database and relaxing it with the learned potential PET-OMat"}, "values": {"has_imaginary_modes": true, "most_imaginary_frequency_cm-1": -33, "most_imaginary_at": "q = (1/2, 0, 1/4)", "highest_frequency_cm-1": 1232, "optical_frequencies_at_gamma_cm-1": [39, 115, 130, 143, 160, 161, 193, 210, 227, 233, 241, 261, 298, 329, 368, 414, 426, 436, 473, 526, 544, 564, 569, 629, 660, 921, 943, 944, 972, 1017, 1050, 1146, 1221], "highest_longitudinal_frequency_at_gamma_cm-1": 1232, "frequencies_at_zone_boundary_cm-1": {"q = (1, 0, 1/2)": [-24, 54, 78, 104, 131, 134, 148, 167, 188, 216, 220, 221, 239, 256, 272, 275, 309, 320, 423, 437, 445, 472, 532, 562, 566, 570, 647, 661, 927, 949, 975, 998, 1018, 1130, 1162, 1192], "q = (1, 0, 0)": [-22, 25, 83, 105, 109, 130, 145, 178, 197, 209, 221, 240, 247, 256, 265, 269, 307, 315, 429, 433, 445, 474, 539, 560, 560, 576, 646, 661, 927, 949, 981, 995, 1012, 1136, 1171, 1186], "q = (0, 0, 1/2)": [-18, 56, 62, 81, 122, 130, 137, 155, 163, 202, 204, 227, 232, 256, 280, 283, 375, 377, 414, 429, 437, 472, 527, 544, 565, 568, 658, 660, 922, 943, 945, 971, 1036, 1049, 1221, 1227], "q = (1/2, 1/2, 0)": [-15, 71, 85, 114, 132, 139, 171, 179, 187, 200, 216, 226, 253, 264, 287, 298, 317, 323, 401, 416, 447, 493, 528, 549, 581, 582, 640, 649, 936, 954, 960, 1012, 1020, 1138, 1166, 1179], "q = (1/2, 1/2, 1/2)": [70, 85, 101, 115, 127, 144, 158, 185, 190, 199, 201, 238, 240, 266, 279, 298, 315, 324, 401, 418, 456, 489, 529, 548, 574, 583, 637, 656, 935, 955, 971, 1010, 1012, 1111, 1181, 1182]}, "dispersion_cm-1": {"(ζ, 0, 0)": {"ζ = 0": [0, 0, 0, 39, 115, 130, 143, 160, 161, 193, 210, 227, 241, 251, 297, 305, 347, 368, 426, 434, 436, 473, 545, 555, 564, 569, 629, 660, 921, 943, 972, 977, 1050, 1103, 1180, 1221], "ζ = 1/2*": [28, 47, 66, 94, 115, 130, 144, 154, 168, 213, 221, 225, 240, 258, 283, 290, 316, 345, 424, 436, 441, 474, 541, 559, 561, 573, 637, 662, 924, 946, 975, 990, 1024, 1123, 1175, 1203], "ζ = 1": [-22, 25, 83, 105, 109, 130, 145, 178, 197, 209, 221, 240, 247, 256, 265, 269, 307, 315, 429, 433, 445, 474, 539, 560, 560, 576, 646, 661, 927, 949, 981, 995, 1012, 1136, 1171, 1186]}, "(0, ζ, 0)": {"ζ = 0": [0, 0, 0, 73, 123, 130, 143, 160, 161, 198, 210, 227, 233, 261, 297, 318, 329, 368, 414, 426, 462, 473, 526, 545, 569, 569, 629, 660, 943, 944, 972, 1017, 1050, 1095, 1146, 1221], "ζ = 1/2*": [70, 72, 88, 116, 127, 151, 156, 179, 190, 214, 217, 226, 248, 254, 292, 300, 308, 317, 406, 413, 446, 494, 526, 552, 574, 589, 640, 650, 936, 956, 963, 1011, 1027, 1131, 1162, 1185], "ζ = 5/6*": [-28, 69, 89, 101, 126, 134, 141, 179, 192, 213, 220, 237, 252, 255, 264, 279, 309, 311, 422, 428, 444, 479, 536, 555, 565, 583, 646, 659, 927, 951, 977, 1002, 1011, 1137, 1169, 1183], "ζ = 1": [-22, 25, 83, 105, 109, 130, 145, 178, 197, 209, 221, 240, 247, 256, 265, 269, 307, 315, 429, 433, 445, 474, 539, 560, 560, 576, 646, 661, 927, 949, 981, 995, 1012, 1136, 1171, 1186]}, "(0, 0, ζ)": {"ζ = 0": [0, 0, 0, 39, 115, 134, 143, 161, 178, 193, 210, 227, 235, 241, 291, 297, 368, 378, 418, 426, 436, 473, 528, 545, 564, 569, 657, 660, 921, 943, 944, 972, 1036, 1050, 1221, 1227], "ζ = 1/4*": [23, 35, 43, 55, 117, 129, 146, 157, 175, 191, 212, 225, 234, 246, 285, 292, 371, 378, 416, 428, 437, 473, 527, 545, 565, 569, 657, 660, 922, 943, 944, 972, 1036, 1049, 1221, 1226], "ζ = 1/2": [-18, 56, 62, 81, 122, 130, 137, 155, 163, 202, 204, 227, 232, 256, 280, 283, 375, 377, 414, 429, 437, 472, 527, 544, 565, 568, 658, 660, 922, 943, 945, 971, 1036, 1049, 1221, 1227]}}, "density_of_states": {"bin_width_cm-1": 100, "percent_of_modes": [9, 17, 19, 6, 11, 11, 6, 0, 0, 9, 5, 6, 1], "percent_imaginary": 0.3}, "mean_frequency_cm-1": null, "zero_point_energy_meV_per_atom": null, "vibrational_entropy_J_per_K_mol_atoms": null, "isochoric_heat_capacity_J_per_K_mol_atoms": null}, "ground_state": {"method": "r²SCAN", "program": "our DFT code", "energy_above_hull_meV_per_atom": 35, "magnetic_order": "none"}, "notes_on_the_results": {"notes": ["There are imaginary modes at 5 of the 9 wavevectors that were calculated. The lowest calculated mode is 33i cm⁻¹ at q = (1/2, 0, 1/4). It has 47% of its kinetic energy on Ca and 40% on O, and moves the atoms mostly along b. Ca moves furthest. So the crystal would distort at 0 K, unless zero-point motion prevents it. Heat can make such a structure stable, which harmonic phonons can't show.", "The sums over the modes don't count as values, since they need every mode to be real. With every imaginary mode, which is 0.3% of all, taken as a real one of the same size, the sums over the zone give a mean frequency of 475 cm⁻¹, a zero-point energy of 88.3 meV per atom, and at 298 K an entropy of 18.1 and a heat capacity of 16.6 J/(K·mol of atoms). The lowest gap in the spectrum runs from 378 to 401 cm⁻¹.", "The remaining notes are on the crystal's structure and ground state.", "The crystal lies 35 meV per atom above another structure of this formula, one built by analogy with a form of CaZrP₂O₈, in space group Pnma."]}, "run_times": {"this_property": ["Our DFT code, r²SCAN single point, 27 runs (12 atoms, 96 k-points): 11 to 17 s each on 4 vCPUs (AMD EPYC), summing to 6.4 min.", "Our DFT code, r²SCAN single point, 115 runs: from 9 s (24 atoms, 48 k-points) to 66 s (48 atoms, 24 k-points) on 16 vCPUs (AMD EPYC), summing to 32 min.", "Our DFT code, r²SCAN DFPT permittivity and Born charges with their ground state (12 atoms, 60 k-points, further k-points of its own for the field's response): 10 s on 16 vCPUs (AMD EPYC).", "phonopy, phonon spectrum and thermal properties from given force constants (12 atoms): 5 s on 4 vCPUs (AMD EPYC).", "phonopy, phonon density of states from given force constants (12 atoms): 3 s on 4 vCPUs (AMD EPYC).", "phonopy, phonon dispersion from given force constants (12 atoms): 2 s on 4 vCPUs (AMD EPYC).", "Together these used 9.1 vCPU-hours."]}}